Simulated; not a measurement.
{"material": "ZrO2 with La on 12.5% of the cation sites and compensating vacancies on 3.12% of the O sites, with the dopants filling adjacent cation planes in turn, normal to the polar phase's a axis, stress-free", "wanted": "its permittivity, stiffness and piezoelectric constants", "series": ["ZrO2 with 4 La on cation sites and 2 anion vacancies, in a cell of 32 formula units, stress-free: the dopants' arrangement changes", "ZrO2 with 4 X on cation sites and 2 anion vacancies, in a cell of 32 formula units, with the dopants filling adjacent cation planes in turn, normal to the polar phase's a axis, stress-free: the element X changes"], "method": "Plane-wave PAW DFT in our DFT code, at 0 K, in a neutral periodic cell of 32 formula units, Zr28La4O62, with a smooth cutoff centred at 570 eV (510 in HSE06). Structures were searched with the learned potential PET-MAD, and relaxed on the forces of r²SCAN+rVV10. Vacancies and guest anions are on the lowest sites that a search of each stress-free phase found. The search for the tetragonal phase leans against forms in which Hf and Zr lose their eighth bond, so such a form can lie lower. The cell's edges are relaxed and its angles held, but for the monoclinic one. Values in r²SCAN, PBEsol, LDA and HSE06 are each relaxed again in that functional, on its own lattice. Gaps are between the last filled and the first empty level on four k-points that include Γ, after a search for lower electronic states. Optical permittivities and Born charges are by perturbation theory, on k-points that our DFT code refines. The ions' harmonic response, the stiffness and the Berry phases are by finite differences on the k-point (¼, ¼, ¼), and in HSE06 on those four points.", "definitions": "Permittivities are relative and at fixed strain, stiffnesses are at fixed field, and piezoelectric constants are the proper ones. All are those of one domain, with no part from moving walls, hopping defects or a change of phase. Axes 1, 2 and 3 are x, y and z, which lie along or near each cell's a, b and c. In the polar phase a is the long axis, and c points along the polarisation as counted from the fluorite structure. The tetragonal phase has a cell like the fluorite's, and its fourfold axis is that of its largest shift, which is usually a. d33f is along c, with the plane across it clamped. A mean is a third of the trace. The effective polar frequency is that at which one vibration with all the Born charges' strength would give the ions' part of the permittivity. The shifts are means along axis 3, for a field or a strain along it, and linearity is tested only there. Coordinations are Hoppe's effective ones.", "known_errors": ["Mean errors of r²SCAN+rVV10 against measurements at room temperature, with marks that were set beforehand: monoclinic and polar fluorites' static permittivity, 17% on 4 values (mark 25%); bulk yttria-stabilised zirconia's static permittivity, 21% on 4 values (mark 20%) and 44% on 1 change with doping, which misses; doped tetragonal and cubic films' static permittivity, 41% on 6 values (mark 25%), which misses; yttria-stabilised zirconia's optical permittivity, 9% on 1 value (mark 10%).", "For HfO2 and its alloys alone, the sizes were off by these amounts: static permittivity −31 to +145% (8 values).", "For ZrO2 and its alloys alone, the sizes were off by these amounts: static permittivity −11 to +27% (6 values); optical permittivity +9% (1 value).", "Laboratories differ by up to about half on these permittivities. Stiffnesses, piezoelectric constants, strained films and uncompensated vacancies weren't checked against measurements.", "Against denser k-meshes, in one or two doped cells, the semilocal permittivities, stiffnesses and e33 moved by 0.2% at most, and the shears' e by under 2%, but the one k-point splits tetragonal HfO2's two equal principal values by up to 6%.", "In 16 polar cells VASP, along our DFT code's patterns of shifts, differed on average by 2.9% in the ions' part of ε33, 3.7% in e33 and 0.6% in C33.", "In 3 doped hafnias, the standard deviation between two or three quasi-random arrangements was 0 to 2% in the monoclinic phase's mean static permittivity, 1 to 5% in the polar one's, 18 to 39% in the tetragonal one's and 7 to 43% in e33.", "In 5 doped zirconias, the standard deviation between two or three quasi-random arrangements was 0 to 1% in the monoclinic phase's mean static permittivity, 1 to 10% in the polar one's, 2 to 7% in the tetragonal one's and 3 to 32% in e33."], "doubts": ["Some of these results are doubtful; see the notes after them."], "phases": {"polar orthorhombic (Pca2₁)": {"mean_static_permittivity": {"r²SCAN+rVV10": 30.9, "r²SCAN": 31.8, "PBEsol": 32.6, "HSE06": 32.6}, "static_permittivity_11_22_33": {"r²SCAN+rVV10": [24.0, 32.4, 36.4], "r²SCAN": [23.9, 33.6, 37.9], "PBEsol": [25.5, 34.8, 37.5], "HSE06": [23.3, 32.0, 42.7]}, "mean_optical_permittivity": {"r²SCAN+rVV10": 4.96, "r²SCAN": 4.93, "PBEsol": 5.4, "HSE06": 4.58}, "e33_C_per_m2": {"r²SCAN+rVV10": -0.86, "r²SCAN": -0.97, "PBEsol": -0.91}, "e31_C_per_m2": {"r²SCAN+rVV10": -0.28, "r²SCAN": -0.83, "PBEsol": -0.27}, "e32_C_per_m2": {"r²SCAN+rVV10": -2.05, "r²SCAN": -2.1, "PBEsol": -2.02}, "e15_C_per_m2": {"r²SCAN+rVV10": -0.03, "r²SCAN": -0.01, "PBEsol": -0.04}, "e24_C_per_m2": {"r²SCAN+rVV10": 0.45, "r²SCAN": 0.5, "PBEsol": 0.42}, "d33_pm_per_V": {"r²SCAN+rVV10": -0.5, "r²SCAN": -0.3, "PBEsol": -0.6}, "d31_pm_per_V": {"r²SCAN+rVV10": 0.5, "r²SCAN": -5.3, "PBEsol": 0.0}, "d32_pm_per_V": {"r²SCAN+rVV10": -8.0, "r²SCAN": -8.7, "PBEsol": -8.4}, "d15_pm_per_V": {"r²SCAN+rVV10": -2.4, "r²SCAN": -2.3, "PBEsol": -3.6}, "d24_pm_per_V": {"r²SCAN+rVV10": 6.3, "r²SCAN": 6.3, "PBEsol": 5.4}, "d33f_pm_per_V": {"r²SCAN+rVV10": -2.61, "r²SCAN": -3.4, "PBEsol": -2.95}, "C11_C22_C33_GPa": {"r²SCAN+rVV10": [274, 321, 356], "r²SCAN": [262, 316, 347], "PBEsol": [262, 305, 341]}, "C23_C13_C12_GPa": {"r²SCAN+rVV10": [124, 103, 117], "r²SCAN": [116, 93, 106], "PBEsol": [117, 100, 110]}, "C44_C55_C66_GPa": {"r²SCAN+rVV10": [61, 60, 71], "r²SCAN": [59, 51, 65], "PBEsol": [56, 55, 66]}, "Hill_bulk_and_shear_moduli_GPa": {"r²SCAN+rVV10": [175, 75], "r²SCAN": [160, 68], "PBEsol": [165, 70]}, "gap_eV": {"r²SCAN+rVV10": 4.1, "r²SCAN": 4.14, "PBEsol": 3.63, "HSE06": 5.33}, "lattice_constants_A": {"r²SCAN+rVV10": [5.302, 5.148, 5.149], "r²SCAN": [5.324, 5.162, 5.161], "PBEsol": [5.286, 5.135, 5.136], "HSE06": [5.313, 5.149, 5.147]}, "no_value": {"LDA": "It distorted past our own limits for counting it as that phase, or changed its variant. It ended 0.37 Å rms from the pure polar phase, with 8 atoms over 0.7 Å from its sites, and 36% of the way to the tetragonal phase.", "HSE06": "It's unstable against some strain, so nothing that rests on its stiffness is given."}, "what_explains_them_in_r²SCAN+rVV10": {"volume_per_cation_site_A3": 35.13, "density_g_per_cm3": 6.058, "by_element": {"La": {"coordination": 7.3, "bond_A": 2.446, "bader_charge_e": 2.15, "mean_born_charge_e": 4.24, "shift_against_O_pm_per_MV_per_cm": 1.68, "shift_against_O_pm_per_percent_of_strain": -1.27}, "Zr": {"coordination": 6.4, "bond_A": 2.14, "bader_charge_e": 2.68, "mean_born_charge_e": 5.34, "shift_against_O_pm_per_MV_per_cm": 1.42, "shift_against_O_pm_per_percent_of_strain": -0.64}, "O": {"coordination": 3.2, "bond_A": 2.153, "bader_charge_e": -1.35, "mean_born_charge_e": -2.68}}, "largest_shear_stress_that_the_held_shape_leaves_GPa": 1.1, "anions'_mean_polar_shift_A": 0.225, "vacancies'_and_guest_anions'_sites": [{"what": "anion vacancy", "bonded_sites": ["Zr", "Zr", "Zr"], "nearest_dopant_A": 4.3, "nearest_vacancy_A": 6.1}, {"what": "anion vacancy", "bonded_sites": ["Zr", "Zr", "Zr", "Zr"], "nearest_dopant_A": 4.2, "nearest_vacancy_A": 6.1}], "effective_polar_frequency_per_cm": 258, "ions'_part_of_the_permittivity_33": {"linear": 31.4, "between fields of ±1 MV/cm": 32.6}, "with_the_ions_clamped": {"e33_C_per_m2": 0.46, "C33_GPa": 402}, "ions'_part_of_e33_C_per_m2": {"linear": -1.33, "between strains of ±0.5%": -1.33}}}, "tetragonal (P4₂/nmc)": {"mean_static_permittivity": {"r²SCAN+rVV10": 49.7, "r²SCAN": 49.5, "PBEsol": 66.2, "LDA": 138.7, "HSE06": 47.1}, "static_permittivity's_principal_values": {"r²SCAN+rVV10": [28.5, 36.0, 84.5], "r²SCAN": [29.2, 37.2, 82.2], "PBEsol": [34.3, 39.4, 124.8], "LDA": [31.7, 35.9, 348.5], "HSE06": [29.7, 35.4, 76.2]}, "mean_optical_permittivity": {"r²SCAN+rVV10": 4.97, "r²SCAN": 4.94, "PBEsol": 5.42, "LDA": 5.43, "HSE06": 4.6}, "gap_eV": {"r²SCAN+rVV10": 4.4, "r²SCAN": 4.4, "PBEsol": 3.88, "LDA": 3.89, "HSE06": 5.56}, "lattice_constants_A": {"r²SCAN+rVV10": [5.203, 5.158, 5.207], "r²SCAN": [5.213, 5.171, 5.227], "PBEsol": [5.186, 5.143, 5.19], "LDA": [5.148, 5.094, 5.136], "HSE06": [5.196, 5.157, 5.208]}, "share_of_Hf_and_Zr_with_eight_bonds_of_those_that_vacancies_allow": {"r²SCAN+rVV10": 0.52, "r²SCAN": 0.52, "PBEsol": 0.52, "LDA": 0.76, "HSE06": 0.43}, "no_value": {"r²SCAN+rVV10": "It's unstable against some strain, so nothing that rests on its stiffness is given."}, "what_explains_them_in_r²SCAN+rVV10": {"volume_per_cation_site_A3": 34.94, "density_g_per_cm3": 6.093, "by_element": {"La": {"coordination": 7.3, "bond_A": 2.439, "bader_charge_e": 2.16, "mean_born_charge_e": 4.28, "shift_against_O_pm_per_MV_per_cm": 1.74}, "Zr": {"coordination": 6.5, "bond_A": 2.146, "bader_charge_e": 2.69, "mean_born_charge_e": 5.4, "shift_against_O_pm_per_MV_per_cm": 0.92}, "O": {"coordination": 3.3, "bond_A": 2.162, "bader_charge_e": -1.35, "mean_born_charge_e": -2.71}}, "largest_shear_stress_that_the_held_shape_leaves_GPa": 0.6, "anions'_mean_tetragonal_shift_along_a_b_c_A": [0.04, 0.04, 0.16], "vacancies'_and_guest_anions'_sites": [{"what": "anion vacancy", "bonded_sites": ["La", "Zr", "Zr", "Zr"], "nearest_dopant_A": 2.1, "nearest_vacancy_A": 3.3}, {"what": "anion vacancy", "bonded_sites": ["La", "Zr", "Zr", "Zr"], "nearest_dopant_A": 2.1, "nearest_vacancy_A": 3.3}], "effective_polar_frequency_per_cm": 198, "ions'_part_of_the_permittivity_33": {"linear": 24.2, "between fields of ±1 MV/cm": 24.2}}}, "monoclinic (P2₁/c)": {"mean_static_permittivity": {"r²SCAN+rVV10": 21.6, "r²SCAN": 22.1, "PBEsol": 22.1, "LDA": 20.8, "HSE06": 21.1}, "static_permittivity's_principal_values": {"r²SCAN+rVV10": [18.1, 22.6, 24.3], "r²SCAN": [18.3, 23.0, 24.9], "PBEsol": [18.6, 23.1, 24.5], "LDA": [17.8, 21.7, 23.1], "HSE06": [17.7, 22.0, 23.8]}, "mean_optical_permittivity": {"r²SCAN+rVV10": 4.8, "r²SCAN": 4.77, "PBEsol": 5.21, "LDA": 5.21, "HSE06": 4.44}, "Hill_bulk_and_shear_moduli_GPa": {"r²SCAN+rVV10": [176, 76]}, "gap_eV": {"r²SCAN+rVV10": 3.82, "r²SCAN": 3.86, "PBEsol": 3.38, "LDA": 3.34, "HSE06": 4.98}, "lattice_constants_A": {"r²SCAN+rVV10": [5.37, 5.213, 5.226], "r²SCAN": [5.392, 5.228, 5.238], "PBEsol": [5.356, 5.204, 5.221], "LDA": [5.309, 5.166, 5.179], "HSE06": [5.378, 5.22, 5.222]}, "what_explains_them_in_r²SCAN+rVV10": {"angles_deg": [90.0, 90.0, 97.6], "volume_per_cation_site_A3": 36.25, "density_g_per_cm3": 5.871, "by_element": {"La": {"coordination": 6.4, "bond_A": 2.406, "bader_charge_e": 2.14, "mean_born_charge_e": 4.25, "shift_against_O_pm_per_MV_per_cm": 1.04}, "Zr": {"coordination": 6.4, "bond_A": 2.136, "bader_charge_e": 2.67, "mean_born_charge_e": 5.26, "shift_against_O_pm_per_MV_per_cm": 0.68}, "O": {"coordination": 3.2, "bond_A": 2.15, "bader_charge_e": -1.34, "mean_born_charge_e": -2.65}}, "largest_shear_stress_that_the_held_shape_leaves_GPa": 0.6, "vacancies'_and_guest_anions'_sites": [{"what": "anion vacancy", "bonded_sites": ["Zr", "Zr", "Zr"], "nearest_dopant_A": 4.3, "nearest_vacancy_A": 5.7}, {"what": "anion vacancy", "bonded_sites": ["La", "La", "Zr"], "nearest_dopant_A": 2.0, "nearest_vacancy_A": 5.7}], "effective_polar_frequency_per_cm": 315, "ions'_part_of_the_permittivity_33": {"linear": 17.7, "between fields of ±1 MV/cm": 17.7}}}}, "changes": {"from": "ZrO2 with La on 12.5% of the cation sites and compensating vacancies on 3.12% of the O sites, stress-free", "the polar phase's mean static permittivity": {"r²SCAN+rVV10": 1.3, "r²SCAN": 1.2, "PBEsol": 1.1, "HSE06": 2.9, "methods_agree_on_the_sign": "yes", "note": "In at least one method the other case's polar cell is far from its pure phase."}, "the polar phase's e33, in C/m²": {"r²SCAN+rVV10": -0.36, "r²SCAN": -0.47, "PBEsol": -0.61, "methods_agree_on_the_sign": "yes", "note": "In at least one method the other case's polar cell is far from its pure phase."}, "the polar phase's d33 with its plane clamped, in pm/V": {"r²SCAN+rVV10": -1.23, "r²SCAN": -2.0, "PBEsol": -2.07, "methods_agree_on_the_sign": "yes", "note": "In at least one method the other case's polar cell is far from its pure phase."}, "the tetragonal phase's mean static permittivity": {"r²SCAN+rVV10": 9.0, "r²SCAN": 6.4, "PBEsol": 23.8, "LDA": 105.1, "HSE06": 10.4, "methods_agree_on_the_sign": "yes", "note": "In at least one method the other case's tetragonal cell is far from its pure phase."}, "the monoclinic phase's mean static permittivity": {"r²SCAN+rVV10": 0.6, "r²SCAN": 0.6, "PBEsol": 0.3, "LDA": 0.4, "HSE06": 0.3, "methods_agree_on_the_sign": "yes"}}, "r²SCAN+rVV10_structure_of_the_polar_phase": {"cell_A": [[10.605, 0.0, 0.0], [0.0, 10.295, 0.0], [0.0, 0.0, 10.298]], "fractional_positions": {"La": "0.9929 0.9984 0.0010; 0.0008 0.0139 0.5012; 0.9992 0.7368 0.7475; 0.0021 0.2614 0.2320", "Zr": "0.0119 0.7548 0.2610; 0.0165 0.4934 0.9924; 0.9829 0.4738 0.5013; 0.0043 0.2543 0.7649; 0.7570 0.9956 0.7396; 0.7620 0.9869 0.2505; 0.7350 0.7644 0.9849; 0.7396 0.7619 0.5063; 0.7597 0.4908 0.7590; 0.7554 0.4912 0.2663; 0.7268 0.2622 0.9964; 0.7208 0.2626 0.5072; 0.4847 0.9914 0.9985; 0.4869 0.9953 0.4986; 0.5102 0.7554 0.7470; 0.5218 0.7555 0.2483; 0.4856 0.4949 0.0084; 0.4820 0.4974 0.5065; 0.5056 0.2614 0.7551; 0.5152 0.2585 0.2494; 0.2646 0.9789 0.7523; 0.2653 0.9859 0.2537; 0.2381 0.7584 0.0080; 0.2549 0.7599 0.4908; 0.2655 0.5058 0.7535; 0.2649 0.4965 0.2533; 0.2378 0.2536 0.9825; 0.2498 0.2492 0.4827", "O": "0.8471 0.8753 0.8728; 0.8682 0.8645 0.6210; 0.8609 0.8499 0.3740; 0.8718 0.8183 0.1248; 0.8812 0.6071 0.9029; 0.8384 0.6051 0.6037; 0.9239 0.5923 0.3469; 0.8628 0.3572 0.8765; 0.8705 0.3601 0.6339; 0.8511 0.3568 0.3828; 0.8803 0.4298 0.1231; 0.9340 0.0802 0.7766; 0.7998 0.1014 0.5627; 0.9399 0.0546 0.2771; 0.8043 0.1117 0.0811; 0.6078 0.8920 0.8713; 0.6296 0.8966 0.6199; 0.6135 0.8911 0.3720; 0.6346 0.8940 0.1176; 0.6672 0.6583 0.8191; 0.5772 0.6555 0.5758; 0.6802 0.6567 0.3320; 0.6012 0.6406 0.0878; 0.6101 0.3973 0.8791; 0.6231 0.3983 0.6328; 0.6093 0.3957 0.3790; 0.6396 0.3859 0.1322; 0.6747 0.1633 0.8223; 0.5500 0.1663 0.5769; 0.6773 0.1548 0.3273; 0.5545 0.1597 0.0708; 0.3691 0.8522 0.8769; 0.3943 0.8657 0.6235; 0.3743 0.8611 0.3737; 0.3926 0.8651 0.1273; 0.4214 0.5998 0.8402; 0.3367 0.6113 0.5964; 0.4271 0.6056 0.3422; 0.3415 0.6096 0.0970; 0.3662 0.3625 0.8739; 0.3671 0.3631 0.6243; 0.3699 0.3641 0.3704; 0.3943 0.3632 0.1249; 0.4241 0.0958 0.8286; 0.3025 0.0816 0.5696; 0.4232 0.1017 0.3293; 0.2938 0.0914 0.0765; 0.1344 0.8798 0.8756; 0.1494 0.8615 0.6228; 0.1292 0.8803 0.3737; 0.1415 0.8764 0.1355; 0.1652 0.6246 0.8780; 0.1013 0.5522 0.6300; 0.1757 0.6466 0.3494; 0.0758 0.6415 0.1070; 0.1227 0.3920 0.8467; 0.1274 0.3987 0.3806; 0.1600 0.3968 0.1127; 0.1792 0.1449 0.8145; 0.0809 0.2510 0.5797; 0.1733 0.1400 0.3360; 0.0422 0.2190 0.0053"}}, "notes_on_the_results": {"doubts": ["In HSE06 the polar cell lies 28% of the way from the pure phase to the tetragonal phase, so its piezoelectric constants can be far from an undistorted one's.", "Of two searches for the stress-free polar phase, before any neutral vacancy was added, the less distorted cell was kept, which lay 23% of the way to another phase or variant. The other, at 27%, was 6 meV per formula unit lower in r²SCAN+rVV10.", "In HSE06 the polar cell would deform if it were wholly free, so its permittivity is only that of a held cell.", "In every method the tetragonal cell has distorted with the cell's own period, and only 43 to 76% of the Hf and Zr that could have eight bonds keep them. That can halve its permittivity.", "In r²SCAN+rVV10 the tetragonal cell would deform if it were wholly free, so its permittivity is only that of a held cell. The other methods weren't tested for that.", "The methods disagree widely on the tetragonal phase's mean static permittivity: from 47.1 to 138.7."]}, "run_times": ["one phase's search with PET-MAD, and its r²SCAN+rVV10 relaxations in our DFT code, 6 runs (94 atoms): 1,438 to 10,584 s each on 8 vCPUs (AMD EPYC 9755, Intel Xeon).", "r²SCAN+rVV10 relaxations and responses to fields and strains, for 3 phases, in our DFT code (94 atoms): 6,495 s on 8 vCPUs (Intel Xeon).", "the phases relaxed again in r²SCAN, in our DFT code, with steps from PET-MAD (94 atoms): 297 s on 8 vCPUs (Intel Xeon).", "r²SCAN relaxations and responses to fields and strains, for 3 phases, in our DFT code (94 atoms): 1,948 s on 16 vCPUs (Intel Xeon).", "the phases relaxed again in PBEsol, in our DFT code, with steps from PET-MAD (94 atoms): 362 s on 8 vCPUs (Intel Xeon).", "PBEsol relaxations and responses to fields and strains, for 3 phases, in our DFT code (94 atoms): 3,387 s on 16 vCPUs (Intel Xeon).", "the phases relaxed again in LDA, in our DFT code, with steps from PET-MAD (94 atoms): 482 s on 8 vCPUs (Intel Xeon).", "LDA relaxations and responses to fields and strains, for 2 phases, in our DFT code (94 atoms): 662 s on 16 vCPUs (Intel Xeon).", "HSE06 relaxations and responses to fields and strains, for 3 phases, in our DFT code (94 atoms): 26,770 s on 16 vCPUs (Intel Xeon)."]}